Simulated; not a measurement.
{"formula": "BaYAuS3", "space_group": "Cmcm", "property": "spin–orbit splittings at the band edges", "method": {"name": "r²SCAN with spin–orbit coupling", "program": "dft", "known_error": "In our tests on 11 semiconductors with no atom heavier than tellurium, r²SCAN's split-off energies were typically 5% under the measured ones (in Carrier and Wei, arXiv:cond-mat/0403409), while its gaps are usually too narrow, and its spin splittings have had only one test against measurement (Sakano et al., arXiv:1205.3005)."}, "notes": ["The bands, and so the gap, were made self-consistent with spin–orbit coupling, with no atom moved.", "The crystal has an inversion, which with time reversal keeps every level twofold, so no band's spins are split.", "Coordinates of k are in the reciprocal axes of the conventional cell.", "The remaining notes are on the crystal's structure and ground state.", "The gap in r²SCAN is typically 20 to 30% too narrow, by our tests."], "values": {"r²SCAN_gap_without_the_coupling_eV": 1.95, "r²SCAN_gap_with_the_coupling_eV": 1.93, "valence_top_at": "Γ", "conduction_bottom_at": "zone-boundary point k = (0, 1, 0)", "valence_spin_splitting_meV": 0, "valence_spin_splitting_coefficient_α_eV_Å": 0, "conduction_spin_splitting_meV": 0, "conduction_spin_splitting_coefficient_α_eV_Å": 0}, "structure": {"cell": {"a": 4.102, "b": 13.726, "c": 10.343}, "sites": [["Ba", "4c", 0, 0.2541, 0.25], ["Y", "4a", 0, 0, 0], ["Au", "4c", 0, 0.5402, 0.25], ["S", "4c", 0, 0.9249, 0.25], ["S", "8f", 0, 0.3651, 0.5483]], "relaxed_in": "r²SCAN", "starting_structure": "a calculated one from the Open Quantum Materials Database"}, "ground_state": {"method": "r²SCAN", "program": "dft", "energy_above_hull_meV_per_atom": 72, "magnetic_order": "none"}, "notes_on_the_results": {"notes": ["Without the coupling, the valence edge at Γ has three levels within 222 meV. With it, the second pair of levels there lies 117 meV lower than the first, and the third 242 meV lower. The closest fit to one threefold level has a split-off energy of 82 meV. That doesn't count as a value, since unrelated levels can fit an energy so far under their spread by chance.", "Without the coupling, the conduction edge isn't a threefold level that lies clear of the other bands, so it gets no split-off energy."]}, "run_times": {"this_property": ["r²SCAN+SOC single point with band energies (12 atoms, 48 k-points, with a search for the band edges over many further k-points): 17 s on 16 vCPUs (AMD EPYC)."]}}